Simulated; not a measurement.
{"what": "The passage of one Sb atom through monolayer 1T-PtS₂ with two S vacancies, one in each face and as close as they can be.", "series": ["Metals through monolayer 1T-PtS₂ with two S vacancies, one in each face and as close as they can be (the metal changes)", "Sb through openings in monolayer 1T-PtS₂ (the opening changes)", "Sb through sheets with two chalcogen vacancies, one in each face and as close as they can be (the sheet changes)"], "method": "Plane-wave PAW DFT in our DFT code, with a smooth cutoff about 570 eV, Gaussian smearing of 0.01 eV, a dipole correction and a search for lower electronic states at each minimum and top. Structures, and every value that names no other method, are from r²SCAN+rVV10 on Γ alone, at its own lattice constant. The values of HSE06+rVV10, rev-vdW-DF2, RPBE are single points at those structures, and not their own minima or saddles. HSE06's rVV10 has our DFT code's own fitted damping. RPBE has no dispersion. VASP 6.6.1 repeated r²SCAN+rVV10's single points with its own PAW datasets, at 600 eV. Each value under energies includes the change that r²SCAN+rVV10 gave on a Γ-centred 3×3 k-mesh. The periodic cell is neutral, with one guest, and the sheet free-standing, with no substrate, metal film or field. Energies are static, with no zero-point or thermal terms, and with collinear spin and no spin–orbit coupling.", "search": "The learned potential PET-MAD-S 1.6 proposed the structures: it dropped the atom on up to ten spots of each face (or of one, where they're alike) and put it at 16 random places in the sheet, all within 3.3 Å of the defect's middle, and relaxed 15 ways through, of which 2 had their minima relaxed in DFT. The minima and tops given here were then relaxed in r²SCAN+rVV10, with every atom free and the cell fixed, the tops by a climbing elastic band. The atom was also dropped into the widest channel in r²SCAN+rVV10 itself. The path is the lowest over all those hops, which may be joined through copies by symmetry. Hops that looked far lower than the highest weren't climbed. No path was tried on which the atom stays behind in place of one of the sheet's, so a lower route may exist.", "lab_check": "The barriers are unchecked, as we found no measured one for a metal's passage through a known opening. Against related measurements, mostly on supported sheets or bulk crystals, r²SCAN+rVV10 missed two of our marks. Taking a top under the free atom's energy plus 0.3 eV as passable, it gave 4 of 5 reported outcomes (3 of them inferred with DFT's help), but not the only one that was blocked, Au at bilayer silica. For K on graphene it gave a binding 46% (0.46 eV) stronger, and a height just over 7% lower, than those on graphite, against marks of 25% and 7%. It met our marks on 6 bond lengths in graphene's holes (1.2% off on average; 4 are EXAFS fits of N-doped carbon powders) and on adatoms' sites and magnetism (5 of 6 right, but not Co's site).", "known_errors": "The search can miss a lower path or minimum. A second one, with other random starts and twice the effort, moved 5 of 58 random cases' barriers by over 0.1 eV: one down by 0.4 eV (53%), and four up by 8 to 14%. Another learned potential led DFT to a barrier over 0.1 eV lower in 2 of 27 (by 4 to 5%), and to such a deeper minimum in 1 of 28 (by 7% of its binding). Cells about twice as large moved 10 barriers by 0.05 eV on average (1.5% of their mean, but 45% of the smallest), and their binding energies by up to 7%, though the cases that depend most on the k-mesh weren't among them. In 4 cases VASP, on the same structures, differed by up to 0.02 eV in the barrier (at most 8%) and up to 0.13 eV in the binding energy (29% of that one).", "definitions": "A minimum counts if the guest has pulled none of the sheet's atoms from its place and lies within 4.1 Å of the defect's axis, or else only where no other was found. A landing is the lowest such one that an atom dropped from that side relaxed into, which can lie within the sheet, or at which the proposed paths stopped at over 1.8 Å from the middle on that side, if the way from there has the same top. A barrier is the path's top over that landing, so it leaves out the energy to get away again afterwards. The binding energy is the free atom's and the empty sheet's, less that of the deepest minimum that counts, which needn't lie on the path. A height is over the sheet's middle plane, as that lies about the atom. The solid metal is rhombohedral Sb.", "doubts": ["Some of these results are doubtful; see the notes after them."], "empty_sheet": {"cell": "Pt16S30", "unstrained_lattice_constant_A": 3.524, "faces_are_alike": true, "widest_straight_channel_radius_to_the_nuclei_A": 1.9, "cell_moment_muB": {"r²SCAN+rVV10": 0.0, "HSE06+rVV10": 0.0, "rev-vdW-DF2": 0.0, "RPBE": 0.0, "r²SCAN+rVV10 in VASP": 0.0}, "highest_filled_and_lowest_empty_level_from_the_upper_vacuum_eV": {"r²SCAN+rVV10": [-6.14, -5.29], "HSE06+rVV10": [-6.33, -5.17]}, "about": "This is the lowest form that was found from starts near the plain cut. One whose atoms have hopped to other sites could be lower.", "largest_move_as_the_opening_relaxed_A": 0.17}, "free_atom_moment_muB": {"r²SCAN+rVV10": 3.0, "HSE06+rVV10": 3.0, "rev-vdW-DF2": 3.0, "RPBE": 3.0, "r²SCAN+rVV10 in VASP": 3.0}, "outcome": "In r²SCAN+rVV10 the opening holds the atom 3.0 eV more tightly than the perfect sheet does, so getting away costs more than passing.", "energies": {"barrier_from_above_eV": {"r²SCAN+rVV10": 1.74, "HSE06+rVV10": 1.73, "rev-vdW-DF2": 1.73, "RPBE": 1.65, "r²SCAN+rVV10 in VASP": 1.75}, "binding_energy_eV": {"r²SCAN+rVV10": 3.91, "HSE06+rVV10": 4.21, "rev-vdW-DF2": 3.78, "RPBE": 2.8, "r²SCAN+rVV10 in VASP": 3.89}, "top_over_the_free_atom_eV": {"r²SCAN+rVV10": -2.17, "HSE06+rVV10": -2.48, "rev-vdW-DF2": -2.05, "RPBE": -1.15, "r²SCAN+rVV10 in VASP": -2.15}, "deepest_minimum_over_the_solid_metal_eV": {"r²SCAN+rVV10": -1.12}, "top_over_the_solid_metal_eV": {"r²SCAN+rVV10": 0.62}, "deepest_minimum_over_an_adatom_on_the_perfect_sheet_eV": {"r²SCAN+rVV10": -2.98, "HSE06+rVV10": -3.12, "rev-vdW-DF2": -2.65, "RPBE": -2.53}, "top_over_an_adatom_on_the_perfect_sheet_eV": {"r²SCAN+rVV10": -1.23, "HSE06+rVV10": -1.39, "rev-vdW-DF2": -0.92, "RPBE": -0.87}}, "agreement": {"barrier_from_above": "The 4 functionals span 0.09 eV (5% of r²SCAN+rVV10's value), and agree on the sign.", "binding_energy": "The 4 functionals span 1.41 eV (36% of r²SCAN+rVV10's value), and agree on the sign.", "top_over_the_free_atom": "The 4 functionals span 1.33 eV (61% of r²SCAN+rVV10's value), and agree on the sign."}, "rates": {"about": "log₁₀ of the passages a second of an atom at the upper landing, by Arrhenius's law with an assumed, and not calculated, attempt frequency of 10¹³ per second. It leaves out getting away on the far side, and the atom's leaving by easier ways.", "at_100_C": {"r²SCAN+rVV10": -10.5, "HSE06+rVV10": -10.4, "rev-vdW-DF2": -10.4, "RPBE": -9.3, "spread_in_decades": 1.2}, "at_400_C": {"r²SCAN+rVV10": 0.0, "HSE06+rVV10": 0.0, "rev-vdW-DF2": 0.0, "RPBE": 0.6, "spread_in_decades": 0.7}}, "landing_from_above": {"height_A": 1.74, "nearest_neighbours_A": {"Pt": [2.6, 2.6, 2.71]}, "guest_hirshfeld_moment_muB": 0.18, "guest_bader_charge_e": 0.73, "largest_move_of_a_sheet_atom_A": 0.24, "cell_moment_muB": {"r²SCAN+rVV10": 1.0, "HSE06+rVV10": 1.0, "rev-vdW-DF2": 1.0, "RPBE": 1.0, "r²SCAN+rVV10 in VASP": 1.0}, "highest_filled_and_lowest_empty_level_from_the_upper_vacuum_eV": {"r²SCAN+rVV10": [-6.06, -5.71], "HSE06+rVV10": [-6.3, -5.67]}}, "top_of_the_path": {"height_A": -0.25, "nearest_neighbours_A": {"Pt": [2.44, 2.52, 2.67], "S": [2.47]}, "guest_hirshfeld_moment_muB": 0.01, "guest_bader_charge_e": 1.07, "sheet_bonds_opened": ["Pt–S from 2.41 to 3.08 Å", "Pt–S from 2.35 to 3.93 Å"], "largest_move_of_a_sheet_atom_A": 1.91, "cell_moment_muB": {"r²SCAN+rVV10": 1.0, "HSE06+rVV10": 1.0, "rev-vdW-DF2": 1.0, "RPBE": 1.0, "r²SCAN+rVV10 in VASP": 1.0}, "highest_filled_and_lowest_empty_level_from_the_upper_vacuum_eV": {"r²SCAN+rVV10": [-5.77, -5.6], "HSE06+rVV10": [-5.91, -5.56]}, "energy_of_bending_the_sheet_alone_eV": 3.98}, "path": {"about": "From above to below, in r²SCAN+rVV10, without the finer mesh. Energies count from the landing from above, and the images' include the smearing's entropy.", "steps": [{"minimum_eV": 0.0, "height_A": 1.74, "nearest_neighbours_A": {"Pt": [2.6, 2.6, 2.71]}}, {"hop": "climbed", "top_eV": 1.36, "images_height_A": [1.74, 1.68, 1.85, 1.93, 1.96, 1.64, 0.46], "images_eV": [0.0, 0.6, 1.12, 0.6, 0.82, 1.36, 1.19], "images_cell_moment_muB": [1.0, 1.0, 1.0, 1.0, 1.0, 1.0, 1.0], "its_dips_relaxed": [{"minimum_eV": 0.56, "height_A": 1.93, "nearest_neighbours_A": {"Pt": [2.49], "S": [2.5, 2.53]}}]}, {"minimum_eV": 1.19, "height_A": 0.46, "nearest_neighbours_A": {"Pt": [2.48, 2.77], "S": [2.48]}}, {"hop": "climbed", "top_eV": 1.68, "images_height_A": [0.46, -0.25, -0.65, -1.07, -1.54, -1.68, -1.74], "images_eV": [1.19, 1.68, 1.46, 1.55, 1.46, 0.4, 0.0], "images_cell_moment_muB": [1.0, 1.0, 1.0, 1.0, 3.0, 1.0, 1.0], "its_dips_relaxed": [{"minimum_eV": 1.45, "height_A": -0.55, "nearest_neighbours_A": {"Pt": [2.47, 2.5, 2.55], "S": [2.53]}}]}, {"minimum_eV": 0.0, "height_A": -1.74, "nearest_neighbours_A": {"Pt": [2.6, 2.6, 2.71]}}], "crosses_this_far_from_the_axis_A": 0.9, "higher_paths_tops_eV": [1.98]}, "structures": {"about": "Cartesian positions in Å, from r²SCAN+rVV10, of the guest and of 24 of the sheet's atoms about its way.", "cell": [[14.094, 0.0, 0.0], [-7.047, 12.206, 0.0], [0.0, 0.0, 16.0]], "empty": ["Pt -0.80 1.38 0.00", "Pt -2.62 4.54 0.00", "S -0.84 3.47 1.19", "S -2.58 2.47 -1.19", "Pt 0.80 -1.38 0.00", "S 2.58 -2.47 1.19", "S 0.84 -3.47 -1.19", "Pt 2.59 1.50 -0.08", "S 4.33 0.50 1.22", "S 2.55 -0.49 -1.29", "Pt 0.87 4.53 -0.05", "S 2.60 3.50 1.22", "S 0.85 2.45 -1.29", "Pt 4.35 -1.51 -0.05", "S 4.42 2.55 -1.22", "S -4.42 -2.55 1.22", "Pt -4.35 1.51 0.05", "S -2.55 0.49 1.29", "S -4.33 -0.50 -1.22", "S -4.38 3.56 1.29", "Pt -0.87 -4.53 0.05", "Pt -2.59 -1.50 0.08", "S -0.85 -2.45 1.29", "S -2.60 -3.50 -1.22"], "landing_from_above": ["Sb 0.87 0.50 1.82", "Pt -0.89 1.50 0.18", "Pt -2.64 4.55 -0.04", "S -0.89 3.62 1.25", "S -2.67 2.50 -1.29", "Pt 0.85 -1.52 0.18", "S 2.69 -2.58 1.25", "S 0.84 -3.56 -1.29", "Pt 2.63 1.52 0.03", "S 4.41 0.50 1.25", "S 2.54 -0.51 -1.16", "Pt 0.87 4.57 -0.02", "S 2.64 3.57 1.25", "S 0.83 2.46 -1.17", "Pt 4.39 -1.53 -0.02", "S 4.47 2.58 -1.28", "S -4.43 -2.55 1.22", "Pt -4.40 1.52 0.01", "S -2.66 0.50 1.31", "S -4.33 -0.50 -1.23", "S -4.40 3.57 1.23", "Pt -0.88 -4.57 0.01", "Pt -2.59 -1.50 0.09", "S -0.90 -2.56 1.31", "S -2.60 -3.50 -1.23"], "top_of_the_path": ["Sb -0.81 0.30 -0.24", "Pt -0.90 2.26 -1.69", "Pt -2.68 4.56 -0.07", "S -0.86 3.56 1.10", "S -3.09 2.70 -1.54", "Pt 0.96 -1.46 0.17", "S 2.72 -2.59 1.38", "S 0.87 -3.55 -1.14", "Pt 2.69 1.46 -0.08", "S 4.33 0.47 1.32", "S 2.65 -0.59 -1.18", "Pt 0.92 4.53 -0.12", "S 2.59 3.49 1.20", "S 1.32 2.67 -1.63", "Pt 4.42 -1.58 0.09", "S 4.49 2.53 -1.18", "S -4.53 -2.67 1.41", "Pt -4.42 1.51 0.04", "S -2.68 0.52 1.36", "S -4.41 -0.57 -1.15", "S -4.39 3.56 1.26", "Pt -0.87 -4.55 0.11", "Pt -2.69 -1.55 0.14", "S -0.85 -2.51 1.37", "S -2.62 -3.51 -1.13"]}, "notes_on_the_results": {"doubts": ["The finer k-mesh moved r²SCAN+rVV10's binding energy from 3.64 to 3.91 eV, so it probably depends on the cell's size too."]}, "run_times": ["relaxation with r²SCAN+rVV10 in our DFT code (3 atoms): 8 s on 8 vCPUs (AMD EPYC).", "starting structures, relaxed by the learned potential PET-MAD-S 1.6 (46 atoms): 41 s on 4 vCPUs (AMD EPYC).", "r²SCAN+rVV10 relaxations in our DFT code, with searches for lower electronic states, 23 runs (46 to 47 atoms): 76 to 352 s each on 16 vCPUs (AMD EPYC, AMD EPYC 9755, Intel Xeon).", "a search for resting places and paths, by the learned potential PET-MAD-S 1.6 (47 atoms): 565 s on 8 vCPUs (AMD EPYC).", "r²SCAN+rVV10 climbing elastic band in our DFT code, with a search for lower electronic states at its top, 3 runs (47 atoms): 541 to 1,635 s each on 16 vCPUs (AMD EPYC, Intel Xeon).", "single points in our DFT code, with searches for lower electronic states, by r²SCAN+rVV10, rev-vdW-DF2, RPBE, 4 runs (1 to 47 atoms): 105 to 1,134 s each on 16 vCPUs (AMD EPYC, Intel Xeon).", "HSE06+rVV10 single point in our DFT code, started from r²SCAN+rVV10's, with searches for lower electronic states, 2 runs (47 atoms): 25 to 37 s each on one H100.", "single points in our DFT code, with searches for lower electronic states, by r²SCAN+rVV10 (46 atoms): 257 s on 16 vCPUs (AMD EPYC).", "HSE06+rVV10 single point in our DFT code, started from r²SCAN+rVV10's, with searches for lower electronic states, 2 runs (1 to 46 atoms): 12 to 42 s each on one H200.", "r²SCAN+rVV10 relaxation of the solid metal in our DFT code (2 atoms): 22 s on 8 vCPUs (AMD EPYC)."]}